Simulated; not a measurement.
{"formula": "SrPbGeO4", "space_group": "P2_12_12_1", "property": "effective masses", "method": {"name": "r²SCAN without spin–orbit coupling or phonons, as the bare bands' conductivity masses, averaged over each edge's carriers at 300 K", "program": "The DFT code and BoltzTraP2 26.3.1", "known_error": "Without spin–orbit coupling, masses in compounds of Tl, Pb, Bi, Po or At can be far off, and in our tests on two lead chalcogenides were about four times the measured ones or more."}, "notes": ["A carrier's mass is the harmonic mean over directions.", "The distance to the next band is the least at one k-point, among the states within 0.1 eV of the edge.", "Spin–orbit coupling on its heavy atoms can change the masses markedly.", "Coordinates of k are in the reciprocal axes of the conventional cell.", "The remaining notes are on the crystal's structure and ground state.", "The gap in r²SCAN is typically 20 to 30% too narrow, by our tests.", "With spin–orbit coupling a gap in r²SCAN is usually too narrow, so it needn't be nearer the real one than the gap without."], "structure": {"cell": {"a": 6.008, "b": 7.323, "c": 9.966}, "sites": [["Sr", "4a", 0.0209, 0.2484, 0.2075], ["Pb", "4a", 0.0681, 0.4371, 0.592], ["Ge", "4a", 0.0247, 0.9634, 0.587], ["O", "4a", 0.0458, 0.5607, 0.0693], ["O", "4a", 0.1075, 0.7374, 0.5499], ["O", "4a", 0.2114, 0.4898, 0.8082], ["O", "4a", 0.2493, 0.9455, 0.1738]], "relaxed_in": "r²SCAN", "starting_structure": "a calculated one from the Materials Project"}, "values": {"electron_mass_mₑ": 1.4, "electron_masses_by_direction_mₑ": {"along a": 0.85, "along c": 1.6, "along b": 2.5}, "electron_density_of_states_mass_mₑ": 4.2, "effective_density_of_conduction_states_at_300_K_per_cm3": 2.2e+20, "conduction_bottom_at": "near k = (0.5, 0.29, 0.5)", "distance_to_the_next_conduction_band_eV": 0.0, "hole_mass_mₑ": 2.8, "hole_masses_by_direction_mₑ": {"along b": 1.9, "along c": 2.3, "along a": 8.2}, "hole_density_of_states_mass_mₑ": 6.1, "effective_density_of_valence_states_at_300_K_per_cm3": 3.7e+20, "valence_top_at": "near k = (0.29, 0.44, 0)", "distance_to_the_next_valence_band_eV": 0.0}, "ground_state": {"method": "r²SCAN", "program": "dft", "energy_above_hull_meV_per_atom": 0, "magnetic_order": "none"}, "notes_on_the_results": {"notes": ["Two bands meet at the conduction bottom, to within 5 meV."]}, "run_times": {"this_property": ["r²SCAN single point with band energies, 6 runs (28 atoms, 24 k-points): from 20 s (bands at 30 k-points) to 1.7 min (bands at 320 k-points) on 16 vCPUs (AMD EPYC), summing to 6.2 min.", "r²SCAN single point with band energies (28 atoms, 24 k-points, bands at 2 k-points): 22 s on 4 vCPUs (AMD EPYC).", "BoltzTraP2, band interpolation and Boltzmann transport (28 atoms, 8 bands, 608 irreducible k-points): 12 s on 4 vCPUs (AMD EPYC).", "Together these used 1.7 vCPU-hours."]}}